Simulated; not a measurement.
{"film": "amorphous In–Ga–Zn oxide (In:Ga:Zn = 2:1:1)", "defect": "an oxygen vacancy", "method": "Plane-wave PAW DFT in VASP 6.6.1, with the potentials In_d, Ga_d_GW, Zn, O and H, at 450 eV, in a periodic amorphous cell of about 72 metal atoms, made self-consistent at the one k-point (¼, ¼, ¼). Each run begins with a rough one in PBEsol, which in a charged cell gives a BRMIX warning, as it starts from neutral atoms. Every run is a single point at a structure that r²SCAN relaxed in our DFT code, in a cell that a learned potential had quenched. A defect's structure is a minimum from a search about one site. It needn't be the lowest there, nor its charge the stable one. The cell has one defect for about 100 O, and a uniform background cancels any charge. Its O are matched to the perfect film's by the least movement, which also names any vacant site, and a distance from the defect is from the nearest of that site and its H. The O K edge is the absorption of X-rays by one O's 1s electron, in the dipole approximation, as the mean of three polarisations. The cell is made self-consistent, without spin, with a whole 1s electron or half of one taken from that O and from the cell, in the meta-GGA r²SCAN or LAK. With that density held, the empty levels are found at four special k-points. A line's energy is its level, plus the cost in total energy of the whole hole in the same functional, plus one constant for each method, which puts crystalline ZnO's highest peak at 537.6 eV, the median of seven published spectra, which span 1.1 eV. Lines are Gaussians, 1 eV wide at half height, and there are no vibrations or excitations of a second electron. Everything is for 528 to 548 eV. The edge is where the cross-section first reaches 0.25 Mb, the mean energy is weighted by it, and a peak is a maximum that stands out by 3% of the highest. An initial-state shift is the depth of r²SCAN's 1s level with no hole, less the mean in the perfect cell. For that, the levels of the half of the atoms that lie furthest from the defect are aligned with the perfect cell's. The O is the hydroxyl's, or at a vacancy the one within 4 Å whose level the vacancy changes most, up or down. It's compared with the O at the same site of the perfect film. A film's spectrum would be the mean over all its O. In, Ga and Zn count as bonded to O within 2.65, 2.35 and 2.5 Å, and to H within 2.45, 2.2 and 2.25, and H to O within 1.3.", "film's_making": "The film is modelled by 8 cubic, periodic and stoichiometric cells of 171 atoms, with no surface and no hydrogen of their own. A learned potential cooled each from a melt, at 10 K/ps from 1,900 to 700 K, at no pressure. r²SCAN relaxed the cells to zero pressure, though a cube keeps a shear stress of about 1 GPa, and aged them: it put a vacancy (neutral, and +2) or a proton at each O, or a hydride beside each metal atom, relaxed, undid that and relaxed again, and kept any form that was over 0.04 eV lower with no O–O or metal–metal bond. A wider search can still find lower ones. A sputtered or ALD film isn't made so, and its structure may differ.", "known_errors": "At three sites in r²SCAN with a whole hole, a 3×3×3 mesh in place of the four k-points changed the cross-section by 1% on average, and moved the edge and peaks by at most 0.1 eV, though a faint peak can come or go. No larger cell was tried, and no second code has repeated a spectrum.", "lab_check": "Six measured peaks of crystalline β-Ga₂O₃, In₂O₃ and Mg(OH)₂ were compared with our nearest ones. On the scale that we had fixed beforehand, from the highest peaks of ZnO and MgO, r²SCAN's with a whole hole were 1.0 eV off on average, or 30% of the peaks' spacing, which misses our bar of 15%. That matched different peaks of MgO, so after seeing the spectra we set the scale here on ZnO alone. On it the miss is 0.5 eV (15%) with a whole hole in either functional, which is no fresh test. Half a hole does as well on the oxides, but gives no separate first peak in the hydroxide. The heights weren't checked, and we found no measured spectrum of a film like these or of a defect.", "series": "O K edges: oxygen vacancies in amorphous In–Ga–Zn oxide (In:Ga:Zn = 2:1:1)", "cell": {"name": "cell 2, site 155", "atoms_with_no_defect": "In36 Ga18 Zn18 O99", "side_Å": 13.01, "film's_density_g/cm³": 6.1}, "charge": "0", "metals_about_the_vacant_site_in_the_perfect_film": "In2GaZn", "atoms_within_4_Å_of_the_defect_or_described_below,_by_their_numbers_in_this_cell,_xyz_in_Å": "the vacant site: 0.00 0.00 0.00; Ga 46: 0.77 0.02 -1.47; In 15: -1.73 0.88 -0.54; In 34: 0.08 0.60 2.12; Zn 62: -0.78 -2.06 0.28; O 120: 0.48 -1.93 -1.30; O 130: -2.51 -1.01 0.21; O 125: -1.26 2.10 1.25; O 103: 2.44 0.76 -1.04; O 143: 1.96 -0.41 2.02; O 147: -1.67 -0.41 -2.28; O 78: -0.53 -1.56 2.40; Zn 70: 2.82 0.94 0.81; O 151: 1.56 2.31 1.65; O 127: 0.53 0.57 -3.26; O 76: -0.08 3.15 -1.47; In 8: 0.29 3.65 0.60; Ga 36: -0.64 -2.76 -2.66; O 123: 3.19 -2.24 -0.19; O 157: -2.74 2.16 -1.83", "about_this_form": ["In r²SCAN this form's highest filled level lies over the conduction edge or within 0.3 eV of it, so in a larger cell the band may take its electrons."], "O": "atom 78", "is": "the most changed O within 4 Å", "neighbours_(and_how_many_O_each_metal_has)": "Ga at 1.84 Å (4 O), Zn at 2.19 Å (4 O), In at 2.26 Å (5 O), In at 2.35 Å (5 O)", "from_the_defect_Å": 2.91, "in_the_perfect_film": "Ga at 1.82 Å (4 O), In at 2.23 Å (6 O), In at 2.24 Å (5 O), Zn at 2.44 Å (5 O)", "moved_from_there_Å": 0.17, "initial-state_shift_in_r²SCAN_eV": 0.52, "of_which_the_change_from_the_perfect_film_eV": 0.37, "absorption_in_the_perfect_film": {"cross-section_in_Mb_at_every_0.5_eV_from_528_eV": {"r²SCAN, whole hole": "0.00 0.00 0.00 0.00 0.00 0.01 0.05 0.17 0.46 0.82 1.00 1.09 1.06 0.93 0.78 0.63 0.52 0.47 0.52 0.63 0.68 0.66 0.68 0.71 0.68 0.61 0.52 0.45 0.40 0.38 0.37 0.36 0.33 0.30 0.28 0.26 0.27 0.27 0.28 0.30 0.32", "r²SCAN, half a hole": "0.00 0.00 0.00 0.00 0.01 0.03 0.08 0.21 0.44 0.71 0.96 1.06 1.06 1.08 1.01 0.82 0.65 0.59 0.68 0.77 0.76 0.78 0.85 0.89 0.89 0.80 0.67 0.57 0.51 0.48 0.46 0.45 0.40 0.35 0.32 0.32 0.31 0.31 0.32 0.34 0.34", "LAK, whole hole": "0.00 0.00 0.00 0.00 0.00 0.02 0.06 0.21 0.53 0.86 0.99 1.04 1.00 0.87 0.73 0.59 0.50 0.46 0.49 0.60 0.65 0.64 0.66 0.70 0.67 0.59 0.51 0.43 0.39 0.38 0.37 0.35 0.32 0.30 0.28 0.27 0.27 0.27 0.27 0.28 0.31"}, "peaks_in_eV_(and_Mb)": {"r²SCAN, whole hole": "533.6 (1.10), 539.5 (0.71)", "r²SCAN, half a hole": "534.5 (1.08), 539.7 (0.90)", "LAK, whole hole": "533.6 (1.04), 539.6 (0.70)"}, "edge_eV": {"r²SCAN, whole hole": 531.67, "r²SCAN, half a hole": 531.61, "LAK, whole hole": 531.58}, "mean_energy_eV": {"r²SCAN, whole hole": 538.11, "r²SCAN, half a hole": 538.34, "LAK, whole hole": 538.08}}, "absorption_with_the_defect": {"cross-section_in_Mb_at_every_0.5_eV_from_528_eV": {"r²SCAN, whole hole": "0.00 0.00 0.00 0.00 0.00 0.02 0.08 0.26 0.66 0.87 0.87 1.06 1.12 0.99 0.72 0.52 0.50 0.49 0.47 0.49 0.53 0.60 0.69 0.70 0.63 0.56 0.53 0.49 0.46 0.41 0.38 0.39 0.39 0.36 0.36 0.35 0.34 0.32 0.31 0.31 0.35", "r²SCAN, half a hole": "0.00 0.00 0.00 0.00 0.01 0.05 0.13 0.37 0.73 0.86 0.90 0.99 1.11 1.17 0.95 0.75 0.68 0.61 0.58 0.58 0.61 0.75 0.84 0.82 0.76 0.72 0.65 0.61 0.57 0.50 0.48 0.47 0.44 0.42 0.41 0.41 0.39 0.36 0.35 0.37 0.39", "LAK, whole hole": "0.00 0.00 0.00 0.00 0.00 0.02 0.10 0.32 0.73 0.86 0.86 1.05 1.06 0.90 0.65 0.49 0.48 0.46 0.44 0.46 0.50 0.58 0.67 0.68 0.62 0.55 0.51 0.47 0.45 0.41 0.38 0.38 0.38 0.36 0.36 0.35 0.34 0.32 0.30 0.30 0.34"}, "peaks_in_eV_(and_Mb)": {"r²SCAN, whole hole": "533.8 (1.13), 539.3 (0.71)", "r²SCAN, half a hole": "534.4 (1.18), 539.1 (0.85)", "LAK, whole hole": "532.4 (0.87), 533.7 (1.09), 539.3 (0.69)"}, "edge_eV": {"r²SCAN, whole hole": 531.48, "r²SCAN, half a hole": 531.31, "LAK, whole hole": 531.39}, "mean_energy_eV": {"r²SCAN, whole hole": 538.25, "r²SCAN, half a hole": 538.35, "LAK, whole hole": 538.22}}, "change_from_the_perfect_film_eV": {"edge": {"r²SCAN, whole hole": -0.2, "r²SCAN, half a hole": -0.3, "LAK, whole hole": -0.19}, "mean energy": {"r²SCAN, whole hole": 0.14, "r²SCAN, half a hole": 0.01, "LAK, whole hole": 0.15}}, "run_times": ["r²SCAN ground state, with core levels and field gradients, in VASP, 2 runs (170 to 171 atoms): 487 to 568 s each on 16 vCPUs (AMD EPYC).", "r²SCAN single point with a core hole, and its absorption at that density, in VASP, 2 runs (170 to 171 atoms): 1,764 to 3,612 s each on 16 vCPUs (Intel Xeon).", "r²SCAN single point with half a core hole, and its absorption at that density, in VASP, 2 runs (170 to 171 atoms): 2,038 to 2,230 s each on 16 vCPUs (AMD EPYC).", "LAK single point with a core hole, and its absorption at that density, in VASP, 2 runs (170 to 171 atoms): 1,833 to 1,959 s each on 16 vCPUs (AMD EPYC, Intel Xeon).", "LAK ground state, with core levels and field gradients, in VASP, 2 runs (170 to 171 atoms): 708 to 765 s each on 16 vCPUs (AMD EPYC)."]}